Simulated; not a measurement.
{"formula": "Sr3Ga2P4", "space_group": "C2/c", "property": "point defect", "of": {"defect": "P vacancy", "site": ["P", "8f", 0.1581, 0.0817, 0.5757]}, "method": {"name": "r²SCAN supercell at one k-point, searched from several starting structures in PBEsol, corrected for its size, and set against HSE06's band edges", "program": "VASP 6.6.1, with our DFT code for the band edges and the permittivity, and pydefect 0.10.1 for the correction", "known_error": "Seven anion vacancies' levels were 0.6 eV from measured ones on average; formation energies were 0.5 eV off for Schottky and Frenkel pairs, nearly all in halides, and a like calculation of neutral oxygen vacancies was 0.8 eV off."}, "notes": ["The remaining notes are on the crystal's structure and ground state.", "The gap in r²SCAN is typically 20 to 30% too narrow, by our tests."], "caution": "Some of these results are doubtful; see the notes after them.", "values": {"host_band_gap_eV": 1.77, "stable_charges": [3, 2, 1, 0, -1], "further_charges_may_be_stable": true, "transition_levels": [{"charges": "+3/+2", "above_valence_band_eV": 0.1, "below_conduction_band_eV": 1.67}, {"charges": "+2/+1", "above_valence_band_eV": 0.19, "below_conduction_band_eV": 1.58}, {"charges": "+1/0", "above_valence_band_eV": 0.9, "below_conduction_band_eV": 0.88}, {"charges": "0/-1", "above_valence_band_eV": 1.03, "below_conduction_band_eV": 0.75}], "formation_energy_with_fermi_level_at_valence_band_top_eV": {"+3": 0.49, "+2": 0.6, "+1": 0.79, "0": 1.69, "-1": 2.71}, "formation_energy_with_fermi_level_in_mid_gap_eV": 1.67, "growth_for_these_energies": {"favours_the_defect": "most", "chemical_potentials_from_elements_at_0_K_eV": {"P": -1.0}, "in_equilibrium_with": ["solid Sr₃GaP₃", "solid SrGa₄ from the Materials Project"]}, "opposite_growth": {"chemical_potentials_from_elements_at_0_K_eV": {"P": -0.33}, "in_equilibrium_with": ["solid GaP from the Materials Project", "solid Sr₃P₄ from the Materials Project"], "adds_to_formation_energy_eV": 0.68}, "unpaired_electrons": {"+3": 0, "+2": 1, "+1": 0, "0": 1, "-1": 0}, "capture_of_a_carrier": {"charge_before": 0, "captures": "hole", "zero_phonon_line_eV": 0.9, "relaxation_energy_eV": 0.36, "mean_phonon_energy_meV": 25, "huang_rhys_factor": 14.4, "classical_barrier_to_nonradiative_capture_eV": 0.2, "emission_peak_if_radiative_eV": 0.54, "emission_width_at_300_K_eV": 0.34}}, "structure": {"cell": {"a": 13.201, "b": 10.219, "c": 6.661, "beta": 90.41}, "sites": [["Sr", "4e", 0, 0.1003, 0.25], ["Sr", "8f", 0.1235, 0.3712, 0.5393], ["Ga", "8f", 0.2037, 0.1205, 0.9174], ["P", "8f", 0.1194, 0.3231, 0.0224], ["P", "8f", 0.1581, 0.0817, 0.5757]], "relaxed_in": "r²SCAN", "starting_structure": "a calculated one from the Materials Project"}, "ground_state": {"method": "r²SCAN", "program": "our DFT code", "energy_above_hull_meV_per_atom": 0, "magnetic_order": "none"}, "notes_on_the_results": {"notes": ["Charges from +3 to −1 were calculated, in a supercell of 54 atoms whose images lie 10.2 Å apart. There, at one mean-value k-point, away from Γ, VASP relaxed 14 defect structures with PBEsol, and then, with r²SCAN, the best at each charge that the defect held. A relaxation stops, often at its first step in the second functional, once it is predicted to gain under 4 meV more in the first or 8 meV in the second, and that gain is counted. One that runs out of steps may have up to 50 meV left. The size correction (after Kumagai and Oba) uses a static permittivity of 14.8 to 18.5 by axis. Of two sites it is on the one that is lowest at a charge of +3, by 0.34 eV in PBEsol. Its other charges were started only there, and on another site its levels may differ.", "Aligned by the mean electrostatic potential, HSE06's valence-band top lies 0.24 eV below r²SCAN's, and its conduction-band bottom 0.11 eV above r²SCAN's, whose gap is 1.42 eV with the supercell's settings. Unless it is said below, a deep level stays put while those edges move, so its depth changes by that edge's shift.", "At a charge of +3, its 2 nearest Ga (at first 2.39 Å away) move about 0.5 Å outwards. At a charge of +2, with one unpaired electron and 43% of the atoms' spin on one Ga and one P, its 2 nearest Ga (at first 2.39 Å away) move by 0.1 to 0.4 Å outwards. At a charge of +1, its 2 nearest Ga (at first 2.39 Å away) move about 0.15 Å inwards. At a charge of 0, with one unpaired electron and 45% of the atoms' spin on two Ga, its 2 nearest Ga (at first 2.39 Å away) move about 0.2 Å inwards. At a charge of −1, its 2 nearest Ga (at first 2.39 Å away) move about 0.25 Å inwards.", "At a charge of 0 the defect can capture a hole from the valence-band top, which frees 0.90 eV. The atoms then move, by 3.7 amu^½ Å in mass-weighted distance, and give 0.36 eV to phonons, so the emission peaks at 0.54 eV. Of that relaxation, 0.10 eV is the correction for the cell's size, mostly for the ions' polarisation beyond it. The motion and its forces are only those within the cell. By the forces that set off that motion, the phonons' mean energy is 25 meV, and so the Huang–Rhys factor is 14. That makes the band 0.23 eV wide at half its height in the cold, and 0.34 eV at 300 K. The two states' parabolas cross 0.20 eV up, which is the classical barrier to capture without light. Any error in HSE06's gap passes into these energies. Stiff modes rule the phonons' mean energy, so the Huang–Rhys factor is a lower bound. In our tests in GaN, this method's emission peaks were 0.15 to 0.9 eV too low.", "That near the valence-band top, and at so high a charge, (+3/+2) and (+2/+1) may not lie in the gap at all, given the error of the correction for the cell's size.", "With the Fermi level at the conduction-band bottom, Ga on P's site and a distant vacancy of Ga together cost 0.8 eV less, so there this vacancy may turn into such a pair.", "The level (+3/+2) lies inside r²SCAN's own valence band, and would leave the gap if it moved with that edge to HSE06's. The level (+2/+1) lies inside r²SCAN's own valence band, and would leave the gap if it moved with that edge to HSE06's. The charges +2 and 0 are stable by 0.06 eV at most, which is within this method's error, so they may not all be stable.", "The remaining notes are on the crystal's structure and ground state.", "Learned potentials relaxed some other structures of this formula and put them higher, and DFT didn't calculate them, so one may still be lower."]}, "run_times": {"this_property": ["Our DFT code, r²SCAN single point (18 atoms, 24 k-points): 11 s on 4 vCPUs (AMD EPYC).", "Our DFT code, HSE06 single point with band energies (18 atoms, 36 k-points, bands at 4 k-points): 2.8 min on 32 vCPUs (AMD EPYC).", "Our DFT code, r²SCAN single point with band energies (18 atoms, 50 k-points, bands at 4 k-points): 15 s on 4 vCPUs (AMD EPYC).", "Our DFT code, r²SCAN DFPT Γ-point phonons, permittivity and Born charges with their ground state (18 atoms, 32 k-points, further k-points of its own for the field's response): 2.4 min on 16 vCPUs (AMD EPYC).", "pydefect, finite-size charge corrections, 17 runs: 2 to 3 s each on 4 vCPUs, summing to 36 s.", "Its runs, timed or not, include those on the perfect crystal, and any on an element, but not those behind its hull of competing phases."]}}